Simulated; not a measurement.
{"formula": "Ga2S3", "space_group": "P6_1", "property": "point defect", "of": {"defect": "Ga on S's site", "site": ["S", "6a", 0.0014, 0.3457, 0.872]}, "method": {"name": "HSE06 supercell at one k-point, with the atoms held where r²SCAN left them after a search in PBEsol, and corrected for its size", "program": "VASP 6.6.1, with our DFT code for the band gap and the permittivities, and pydefect 0.10.1 for the correction", "known_error": "This sort of defect wasn't checked systematically, but donors' levels deeper than 0.1 eV were 0.3 eV from measured ones on average, and anion vacancies' 0.5 eV."}, "notes": ["The remaining notes are on the crystal's structure and ground state.", "The gap in r²SCAN is typically 20 to 30% too narrow, by our tests."], "caution": "Some of these results are doubtful; see the notes after them.", "values": {"host_band_gap_eV": 2.93, "stable_charges": [3, 2, 1, -1], "further_charges_may_be_stable": true, "transition_levels": [{"charges": "+3/+2", "above_valence_band_eV": 1.03, "below_conduction_band_eV": 1.9}, {"charges": "+2/+1", "above_valence_band_eV": 1.19, "below_conduction_band_eV": 1.74}, {"charges": "+1/-1", "above_valence_band_eV": 1.56, "below_conduction_band_eV": 1.37}]}, "structure": {"cell": {"a": 6.477, "c": 18.14}, "sites": [["Ga", "6a", 0.0055, 0.3316, 0], ["Ga", "6a", 0.0183, 0.364, 0.6636], ["S", "6a", 0.0014, 0.3457, 0.872], ["S", "6a", 0.0149, 0.3337, 0.5363], ["S", "6a", 0.0138, 0.6744, 0.7113]], "relaxed_in": "r²SCAN", "starting_structure": "a calculated one from the Materials Cloud three-dimensional crystals database, as copied in the data set Massive Atomic Diversity"}, "ground_state": {"method": "r²SCAN", "program": "our DFT code", "energy_above_hull_meV_per_atom": 0, "magnetic_order": "none"}, "notes_on_the_results": {"notes": ["Charges from +3 to −3 were calculated, in a supercell of 90 atoms whose images lie 11.2 Å apart. There, at one mean-value k-point, away from Γ, VASP relaxed 25 defect structures with PBEsol, and then, with r²SCAN, the best at each charge that the defect held. A relaxation stops, often at its first step in the second functional, once it is predicted to gain under 4 meV more in the first or 8 meV in the second, and that gain is counted. One that runs out of steps may have up to 50 meV left. The size correction (after Kumagai and Oba) uses a static permittivity of 8.5 to 10.9 by axis. Of three sites it is on the one that is lowest at a charge of −3, by 0.15 and 0.22 eV in PBEsol. Its other charges were started only there, and on another site its levels may differ.", "VASP then ran HSE06 on eight of the defect's structures and on the perfect cell, with the atoms held. Those are the states that were stable in r²SCAN or might become so, and the hybrid hasn't tested any other charge. The valence-band top is the perfect cell's highest level, moved by r²SCAN's step from its k-point to the true top, and the gap of 2.9 eV is HSE06's by our DFT code.", "As the Fermi level rises through the gap, the defect's charge seems to go from +3 to +2, then +1, then −1. (+3/+2) lies 1.03 eV above the valence-band top and 1.90 eV below the conduction-band bottom. (+2/+1) lies 1.19 eV above the valence-band top and 1.74 eV below the conduction-band bottom. (+1/−1) lies 1.56 eV above the valence-band top and 1.37 eV below the conduction-band bottom. It takes more than one electron at once (negative U), and there the charge 0 lies 0.26 eV higher.", "Counting from the valence-band top, the study from r²SCAN's energies, in the same gap, has (+3/+2) at 0.94 eV; (+2/+1) at 1.08 eV; (+1/−1) at 1.47 eV.", "At a charge of −1, it has 3 Ga at 2.38 to 2.43 Å and 1 S at 2.69 Å, where S had 3 Ga at 2.32 Å, and lies 0.5 Å off the site. At a charge of +1, it has 2 Ga at 2.46 to 2.50 Å and 2 S at 2.50 to 2.57 Å, where S had 3 Ga at 2.32 Å (of which 1 Ga is now 4.30 Å away), and lies 1.1 Å off the site, and one Ga atom has moved 1.2 Å away from the defect's site. At a charge of +2, with one unpaired electron and 66% of the atoms' spin on two Ga, it has 2 S at 2.56 Å and 1 Ga at 2.64 Å, where S had 3 Ga at 2.32 Å (of which 2 Ga are now 4.04 to 4.18 Å away), and lies 1.2 Å off the site, and 2 Ga atoms have moved 1.1 to 1.2 Å away from the defect's site. At a charge of +3, it has 2 S at 2.36 to 2.39 Å and 1 Ga at 2.56 Å, where S had 3 Ga at 2.32 Å (of which 2 Ga are now 4.41 to 4.48 Å away), and lies 1.6 Å off the site, and 2 Ga atoms have moved 1.0 to 1.2 Å away from the defect's site.", "No charge more positive than +3 was calculated, though it may reach one, so a level may be missing. Only the nearest neighbours are listed, so longer bonds may be left out.", "The study in r²SCAN has these doubts, which the hybrid hasn't tested. A separate search, for the crystal's doping limits, found this defect lower, with a formation energy at the valence-band top of 0.79 eV at a charge of +1, though perhaps on another site. So a stable charge or a level may be missing or wrong here.", "The charge +2 is stable by only 0.08 eV, which is within this method's error, so it may not be stable at all. HSE06 often makes so wide a gap too narrow, by a few tenths of an eV or, in the widest, by over 2 eV, so levels may lie further from one edge or both than is given, and one just inside the true gap may be missed."]}, "run_times": {"this_property": ["Our DFT code, r²SCAN single point (30 atoms, 32 k-points): 25 s on 4 vCPUs (AMD EPYC).", "Our DFT code, HSE06 single point with band energies (30 atoms, 32 k-points, bands at 2 k-points): 3.2 min on 32 vCPUs (AMD EPYC).", "Our DFT code, r²SCAN single point with band energies (30 atoms, 50 k-points, bands at 4 k-points): 13 s on 16 vCPUs (AMD EPYC).", "Our DFT code, r²SCAN DFPT Γ-point phonons, permittivity and Born charges with their ground state (30 atoms, 50 k-points, further k-points of its own for the field's response): 4.8 min on 16 vCPUs (AMD EPYC).", "pydefect, finite-size charge corrections, 41 runs: 2 to 7 s each on 4 vCPUs, summing to 1.9 min.", "Its runs, timed or not, include those on the perfect crystal, and the semilocal search for the defect's structures."]}}